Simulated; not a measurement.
{"formula": "Y2Ni9Ga", "space_group": "Cmmm", "property": "magnetic ordering temperature, exchange couplings and magnons", "method": {"name": "r²SCAN linear response, with a classical Monte Carlo", "program": "The DFT code and UppASD 6.0.2"}, "notes": ["The spins are turned slightly, with all the electrons free to relax, and the energy is mapped on E = −Σ J e·e over pairs of unit vectors, so a positive J favours parallel spins.", "The Curie–Weiss temperature is much rougher than an ordering temperature, and can have the wrong sign where couplings compete.", "A coupling's neighbours are the number of such pairs that an atom of its first site has, on average.", "An element's sites are numbered as they come in the structure."], "caution": "Some of these results are doubtful; see the notes after them.", "structure": {"cell": {"a": 4.883, "b": 8.389, "c": 7.909}, "sites": [["Y", "4k", 0, 0, 0.2375], ["Ni", "2b", 0.5, 0, 0], ["Ni", "4e", 0.25, 0.25, 0], ["Ni", "4f", 0.25, 0.25, 0.5], ["Ni", "8n", 0, 0.3312, 0.2483], ["Ga", "2c", 0.5, 0, 0.5]], "relaxed_in": "r²SCAN", "starting_structure": "a calculated one, made by putting other elements into a structure from the Materials Project or the Crystallography Open Database and relaxing it with the learned potential PET-OMat"}, "values": {"curie_temperature_K": 152, "mean_field_temperature_K": 212, "curie_weiss_temperature_K": 211, "model_keeps_the_order": true, "magnon_bandwidth_meV": 268, "mean_spins_with_what_they_induce_μB": {"Ni1": 0.76, "Ni2": 0.59}, "chief_couplings": [{"pair": "Ni1–Ni2", "distance_Å": 2.43, "neighbours": 4, "J_meV": 12.1}, {"pair": "Ni1–Ni2", "distance_Å": 4.22, "neighbours": 4, "J_meV": 1.5}, {"pair": "Ni1–Ni2", "distance_Å": 6.45, "neighbours": 4, "J_meV": 0.6}, {"pair": "Ni1–Ni2", "distance_Å": 8.96, "neighbours": 8, "J_meV": 0.24}, {"pair": "Ni2–Ni2", "distance_Å": 2.44, "neighbours": 2, "J_meV": 7.3}, {"pair": "Ni2–Ni2", "distance_Å": 4.19, "neighbours": 2, "J_meV": 0.5}, {"pair": "Ni2–Ni2", "distance_Å": 4.85, "neighbours": 2, "J_meV": -0.7}, {"pair": "Ni2–Ni2", "distance_Å": 4.85, "neighbours": 2, "J_meV": 0.2}, {"pair": "Ni1–Ni1", "distance_Å": 4.88, "neighbours": 2, "J_meV": 0.8}]}, "ground_state": {"method": "r²SCAN", "program": "dft", "energy_above_hull_meV_per_atom": 4, "magnetic_order": "ferromagnetic"}, "notes_on_the_results": {"notes": ["In this calculation it is a metal. The moments on Ni3 (0.16 μB) and Ni4 (0.18 μB) count as induced, and not as spins. Induced moments are by Hirshfeld's partitioning.", "All of one atom's couplings add up to: Ni1 +63.7, Ni2 +49.6 meV. The model fades them out between 12 and 24 Å, and each sum is of the faded ones, though the chief couplings are given whole.", "In the model this order is stable against every small turn, so no spiral, canting or other order lies lower.", "Moments this small change their size as they turn, which the model leaves out, so the temperatures may be wrong by a factor of two or more.", "The magnons are from linear spin-wave theory without anisotropy, and the stiffness D of ħω = Dq² is 597 meV Å², the geometric mean of three principal values that run from 390 to 870. That is an exchange stiffness A of 2.9 pJ/m. But the long waves depend too much on distant couplings for that to be given as a value. The higher magnons would be broadened by the electrons' spin flips. The model holds these small moments at a fixed size, so its magnons may be far off.", "The response is on a k-mesh of 700 points, with a smearing of 0.1 eV.", "A metal's distant couplings converge slowly. In our test on 142 metals of up to 16 atoms, by the force theorem, a k-mesh 1.5 times as fine, with the couplings faded out by 36 Å, changed the mean-field temperature by a median 1%. It changed those stiffnesses and magnon speeds that we would give as values by a median 3%, and one in ten by over 14%, and it reversed the order's stability against small turns in 9 of the metals.", "The remaining notes are on the crystal's structure and ground state.", "DFT often gives a metal weak moments that the real one lacks, so this one's may not be real."]}, "run_times": {"this_property": ["r²SCAN single point (12 atoms, 108 k-points, spin-polarised, light settings): 13 s on 4 vCPUs (AMD EPYC).", "r²SCAN single point with exchange couplings (12 atoms, 700 k-points, spin-polarised): 12 min on 16 vCPUs (Intel Xeon).", "UppASD, classical Heisenberg Monte Carlo temperature scan with the model's ground state and spin waves (3 spins and 1,577 couplings per cell, supercells of some thousands of spins): 8.1 min on 2 vCPUs (AMD EPYC).", "Together these used 3.6 vCPU-hours."]}}